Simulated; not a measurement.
{"series": "the P vacancy in a stack of Al₂O₃ on In-terminated InP(001), by its depth at interface 2, the lower cation-terminated (001) face of InP under Al₂O₃", "what_changes": "its depth, and with it the local bonds and strain, and the potential of any built-in field, which in a glass is an accident of this small cell", "about": "These values are gathered from the members' own records, and the series may have further members that aren't given here. A pair of members is compared in the methods that have both. The methods disagree on it if two put it in opposite orders, each by more than any stated margin, and it's otherwise too close to tell if one is within that margin. Signs are counted likewise. A percentage is null where the mean size is within the margin. Agreement between methods doesn't show that they're right.", "quantities": [{"quantity": "the level +3/+2, in eV over the valence edge of InP", "methods_and_checks": ["Plane-wave PAW DFT, with waves that fade out about a cutoff of 510 eV and end at 561, the one k-point (¼, ¼, ¼) and 0.01 eV of Gaussian smearing. The meta-GGA r²SCAN and the screened hybrid HSE06 each relaxed all the atoms, at a fixed lattice. Each cell is a periodic stack of 200 to 350 atoms or so, and a charge's images are corrected for in a model of layered dielectrics. Each charge has the lowest form that a search found near that site with the charge kept at the defect. Where a level lies outside the stack's gap, one of its charges is only metastable, and may lie several eV over a form that gives its carrier to the bands. A layer's band edges are calculated apart, in the same functional on a k-mesh, and lined up by the potential at its inner atoms. They are the bulk material's, and lack a thin layer's confinement, though a monolayer's are those of the lone sheet. A crystal's have r²SCAN's shift from spin–orbit coupling, which nothing else has, and a glass's lie in the tails of its bands. Against 10 measured levels of dangling bonds at Si and SiC under SiO₂, HSE06 was 0.58 eV off on average (28% of the gap). That failed our check, as it did no better between like cases than predicting no change. On Si its +1/0 levels were on average 0.31 eV too low (28%), and its 0/−1 levels 0.13 eV too high (12%). On SiC those of a C adatom over a second-layer C, which may not be the measured centre, were 2.01 eV too high (62%). Against 46 measured levels of main-group defects in bulk crystals, placed in the middle of such stacks' channels, HSE06 gave a value for 43, and was 0.13 eV off on average (7% of the gap). That missed our marks, but beat predicting no change between like cases. Against 24 measured levels of transition metals placed likewise, HSE06 was 0.18 eV off on average (13% of the gap). That passed our check. Against 9 measured levels in insulators, which are less surely assigned, HSE06 gave a value for 7, and was 0.54 eV off on average (8% of the insulator's calculated gap), mostly too low. That missed our marks, but beat predicting no change between like cases. Against 36 measured valence offsets at insulators, HSE06 was 0.73 eV off on average (36% of their size), mostly too low. That missed our marks, but beat predicting no change between like cases. HSE06's isotropic hyperfine couplings were a median of 22% from 9 measured ones. That missed our marks, but beat predicting no change between like cases. On Al₂O₃ on In-terminated InP(001): The disorder of so small a cell leaves a built-in field of about 0.5 V/nm in the film, in HSE06, which shifts its levels with depth."], "members": [{"member": "1.9 Å into the InP from interface 2, the lower cation-terminated (001) face of InP under Al₂O₃ (at P14, which was bonded to four In)", "note": "In HSE06 these two charges are never the lowest together. In HSE06's charge +3, +2 and +1 a neighbouring O has moved into the vacant site and left its own, which makes another defect. So a level between such a charge and another joins two different defects. In HSE06 these atoms have left their sites in the clean stack, by up to 4.4 Å: in charge +1 and 0, O128. The energies and levels of such a charge include that rearrangement. In charge +2 the atoms ended in different forms in HSE06 and r²SCAN, so part of their difference is one of structure. In HSE06's charge +3, +2, +1 and 0 the stack has rebonded well beyond the defect, and an atom over 5 Å away has moved by over 1 Å. Its energy and levels include that rearrangement. A cell of twice the area moves HSE06's energy of charge +3 by -0.23 eV and +2 by -0.22 eV, so the values aren't converged to better than that.", "HISS": 1.21, "TASK": 0.93, "r²SCAN": 0.67}, {"member": "4.9 Å into the InP from interface 2, the lower cation-terminated (001) face of InP under Al₂O₃ (at P25, which was bonded to four In)", "note": "In HSE06 these two charges are never the lowest together.", "HSE06": 0.48, "HISS": 0.64, "TASK": 0.11, "r²SCAN": 0.33}, {"member": "7.9 Å into the InP from interface 2, the lower cation-terminated (001) face of InP under Al₂O₃ (at P46, which was bonded to four In)", "note": "In HSE06 these two charges are never the lowest together.", "HSE06": 0.49, "HISS": 0.64, "TASK": 0.13, "r²SCAN": 0.18}]}, {"quantity": "the level +3/+1, in eV over the valence edge of InP", "methods_and_checks": ["Plane-wave PAW DFT, with waves that fade out about a cutoff of 510 eV and end at 561, the one k-point (¼, ¼, ¼) and 0.01 eV of Gaussian smearing. The meta-GGA r²SCAN and the screened hybrid HSE06 each relaxed all the atoms, at a fixed lattice. Each cell is a periodic stack of 200 to 350 atoms or so, and a charge's images are corrected for in a model of layered dielectrics. Each charge has the lowest form that a search found near that site with the charge kept at the defect. Where a level lies outside the stack's gap, one of its charges is only metastable, and may lie several eV over a form that gives its carrier to the bands. A layer's band edges are calculated apart, in the same functional on a k-mesh, and lined up by the potential at its inner atoms. They are the bulk material's, and lack a thin layer's confinement, though a monolayer's are those of the lone sheet. A crystal's have r²SCAN's shift from spin–orbit coupling, which nothing else has, and a glass's lie in the tails of its bands. Against 10 measured levels of dangling bonds at Si and SiC under SiO₂, HSE06 was 0.58 eV off on average (28% of the gap). That failed our check, as it did no better between like cases than predicting no change. On Si its +1/0 levels were on average 0.31 eV too low (28%), and its 0/−1 levels 0.13 eV too high (12%). On SiC those of a C adatom over a second-layer C, which may not be the measured centre, were 2.01 eV too high (62%). Against 46 measured levels of main-group defects in bulk crystals, placed in the middle of such stacks' channels, HSE06 gave a value for 43, and was 0.13 eV off on average (7% of the gap). That missed our marks, but beat predicting no change between like cases. Against 24 measured levels of transition metals placed likewise, HSE06 was 0.18 eV off on average (13% of the gap). That passed our check. Against 9 measured levels in insulators, which are less surely assigned, HSE06 gave a value for 7, and was 0.54 eV off on average (8% of the insulator's calculated gap), mostly too low. That missed our marks, but beat predicting no change between like cases. Against 36 measured valence offsets at insulators, HSE06 was 0.73 eV off on average (36% of their size), mostly too low. That missed our marks, but beat predicting no change between like cases. HSE06's isotropic hyperfine couplings were a median of 22% from 9 measured ones. That missed our marks, but beat predicting no change between like cases. On Al₂O₃ on In-terminated InP(001): The disorder of so small a cell leaves a built-in field of about 0.5 V/nm in the film, in HSE06, which shifts its levels with depth."], "members": [{"member": "1.9 Å into the InP from interface 2, the lower cation-terminated (001) face of InP under Al₂O₃ (at P14, which was bonded to four In)", "note": "In HSE06's charge +3, +2 and +1 a neighbouring O has moved into the vacant site and left its own, which makes another defect. So a level between such a charge and another joins two different defects. In HSE06 these atoms have left their sites in the clean stack, by up to 4.4 Å: in charge +1 and 0, O128. The energies and levels of such a charge include that rearrangement. In charge +2 the atoms ended in different forms in HSE06 and r²SCAN, so part of their difference is one of structure. In HSE06's charge +3, +2, +1 and 0 the stack has rebonded well beyond the defect, and an atom over 5 Å away has moved by over 1 Å. Its energy and levels include that rearrangement. A cell of twice the area moves HSE06's energy of charge +3 by -0.23 eV and +2 by -0.22 eV, so the values aren't converged to better than that.", "HSE06": 0.85, "HISS": 1.09, "TASK": 0.64, "r²SCAN": 0.54}, {"member": "4.9 Å into the InP from interface 2, the lower cation-terminated (001) face of InP under Al₂O₃ (at P25, which was bonded to four In)", "HSE06": 0.3, "HISS": 0.5, "TASK": -0.09, "r²SCAN": 0.01}, {"member": "7.9 Å into the InP from interface 2, the lower cation-terminated (001) face of InP under Al₂O₃ (at P46, which was bonded to four In)", "HSE06": 0.32, "HISS": 0.52, "TASK": -0.07, "r²SCAN": 0.04}], "agreement": {"margin": 0.05, "HISS against HSE06": {"on_each_member's_sign": {"agree": 3, "disagree": 0}, "on_each_pair's_order": {"agree": 2, "disagree": 0, "too_close_to_tell": 1}, "mean_difference": 0.213, "mean_absolute_difference_as_percent_of_the_mean_size": 43.5, "mean_absolute_difference_in_changes_between_members_as_percent_of_their_mean_size": 7.3}, "TASK against HSE06": {"on_each_member's_sign": {"agree": 1, "disagree": 2}, "on_each_pair's_order": {"agree": 2, "disagree": 0, "too_close_to_tell": 1}, "mean_difference": -0.33, "mean_absolute_difference_as_percent_of_the_mean_size": 67.3, "mean_absolute_difference_in_changes_between_members_as_percent_of_their_mean_size": 32.7}, "r²SCAN against HSE06": {"on_each_member's_sign": {"agree": 1, "disagree": 0, "too_close_to_tell": 2}, "on_each_pair's_order": {"agree": 2, "disagree": 0, "too_close_to_tell": 1}, "mean_difference": -0.293, "mean_absolute_difference_as_percent_of_the_mean_size": 59.9, "mean_absolute_difference_in_changes_between_members_as_percent_of_their_mean_size": 5.5}}}, {"quantity": "the level +2/+1, in eV over the valence edge of InP", "methods_and_checks": ["Plane-wave PAW DFT, with waves that fade out about a cutoff of 510 eV and end at 561, the one k-point (¼, ¼, ¼) and 0.01 eV of Gaussian smearing. The meta-GGA r²SCAN and the screened hybrid HSE06 each relaxed all the atoms, at a fixed lattice. Each cell is a periodic stack of 200 to 350 atoms or so, and a charge's images are corrected for in a model of layered dielectrics. Each charge has the lowest form that a search found near that site with the charge kept at the defect. Where a level lies outside the stack's gap, one of its charges is only metastable, and may lie several eV over a form that gives its carrier to the bands. A layer's band edges are calculated apart, in the same functional on a k-mesh, and lined up by the potential at its inner atoms. They are the bulk material's, and lack a thin layer's confinement, though a monolayer's are those of the lone sheet. A crystal's have r²SCAN's shift from spin–orbit coupling, which nothing else has, and a glass's lie in the tails of its bands. Against 10 measured levels of dangling bonds at Si and SiC under SiO₂, HSE06 was 0.58 eV off on average (28% of the gap). That failed our check, as it did no better between like cases than predicting no change. On Si its +1/0 levels were on average 0.31 eV too low (28%), and its 0/−1 levels 0.13 eV too high (12%). On SiC those of a C adatom over a second-layer C, which may not be the measured centre, were 2.01 eV too high (62%). Against 46 measured levels of main-group defects in bulk crystals, placed in the middle of such stacks' channels, HSE06 gave a value for 43, and was 0.13 eV off on average (7% of the gap). That missed our marks, but beat predicting no change between like cases. Against 24 measured levels of transition metals placed likewise, HSE06 was 0.18 eV off on average (13% of the gap). That passed our check. Against 9 measured levels in insulators, which are less surely assigned, HSE06 gave a value for 7, and was 0.54 eV off on average (8% of the insulator's calculated gap), mostly too low. That missed our marks, but beat predicting no change between like cases. Against 36 measured valence offsets at insulators, HSE06 was 0.73 eV off on average (36% of their size), mostly too low. That missed our marks, but beat predicting no change between like cases. HSE06's isotropic hyperfine couplings were a median of 22% from 9 measured ones. That missed our marks, but beat predicting no change between like cases. On Al₂O₃ on In-terminated InP(001): The disorder of so small a cell leaves a built-in field of about 0.5 V/nm in the film, in HSE06, which shifts its levels with depth."], "members": [{"member": "1.9 Å into the InP from interface 2, the lower cation-terminated (001) face of InP under Al₂O₃ (at P14, which was bonded to four In)", "note": "In HSE06 these two charges are never the lowest together. In HSE06's charge +3, +2 and +1 a neighbouring O has moved into the vacant site and left its own, which makes another defect. So a level between such a charge and another joins two different defects. In HSE06 these atoms have left their sites in the clean stack, by up to 4.4 Å: in charge +1 and 0, O128. The energies and levels of such a charge include that rearrangement. In charge +2 the atoms ended in different forms in HSE06 and r²SCAN, so part of their difference is one of structure. In HSE06's charge +3, +2, +1 and 0 the stack has rebonded well beyond the defect, and an atom over 5 Å away has moved by over 1 Å. Its energy and levels include that rearrangement. A cell of twice the area moves HSE06's energy of charge +3 by -0.23 eV and +2 by -0.22 eV, so the values aren't converged to better than that.", "HSE06": 0.68, "HISS": 0.97, "TASK": 0.34, "r²SCAN": 0.4}, {"member": "4.9 Å into the InP from interface 2, the lower cation-terminated (001) face of InP under Al₂O₃ (at P25, which was bonded to four In)", "note": "In HSE06 these two charges are never the lowest together.", "HSE06": 0.12, "HISS": 0.36, "TASK": -0.3, "r²SCAN": -0.32}, {"member": "7.9 Å into the InP from interface 2, the lower cation-terminated (001) face of InP under Al₂O₃ (at P46, which was bonded to four In)", "note": "In HSE06 these two charges are never the lowest together.", "HSE06": 0.16, "HISS": 0.39, "TASK": -0.28, "r²SCAN": -0.1}], "agreement": {"margin": 0.05, "HISS against HSE06": {"on_each_member's_sign": {"agree": 3, "disagree": 0}, "on_each_pair's_order": {"agree": 2, "disagree": 0, "too_close_to_tell": 1}, "mean_difference": 0.253, "mean_absolute_difference_as_percent_of_the_mean_size": 79.2, "mean_absolute_difference_in_changes_between_members_as_percent_of_their_mean_size": 10.7}, "TASK against HSE06": {"on_each_member's_sign": {"agree": 1, "disagree": 2}, "on_each_pair's_order": {"agree": 2, "disagree": 0, "too_close_to_tell": 1}, "mean_difference": -0.4, "mean_absolute_difference_as_percent_of_the_mean_size": 125.0, "mean_absolute_difference_in_changes_between_members_as_percent_of_their_mean_size": 17.9}, "r²SCAN against HSE06": {"on_each_member's_sign": {"agree": 1, "disagree": 2}, "on_each_pair's_order": {"agree": 2, "disagree": 0, "too_close_to_tell": 1}, "mean_difference": -0.327, "mean_absolute_difference_as_percent_of_the_mean_size": 102.1, "mean_absolute_difference_in_changes_between_members_as_percent_of_their_mean_size": 32.1}}}, {"quantity": "the level +1/0, in eV over the valence edge of InP", "methods_and_checks": ["Plane-wave PAW DFT, with waves that fade out about a cutoff of 510 eV and end at 561, the one k-point (¼, ¼, ¼) and 0.01 eV of Gaussian smearing. The meta-GGA r²SCAN and the screened hybrid HSE06 each relaxed all the atoms, at a fixed lattice. Each cell is a periodic stack of 200 to 350 atoms or so, and a charge's images are corrected for in a model of layered dielectrics. Each charge has the lowest form that a search found near that site with the charge kept at the defect. Where a level lies outside the stack's gap, one of its charges is only metastable, and may lie several eV over a form that gives its carrier to the bands. A layer's band edges are calculated apart, in the same functional on a k-mesh, and lined up by the potential at its inner atoms. They are the bulk material's, and lack a thin layer's confinement, though a monolayer's are those of the lone sheet. A crystal's have r²SCAN's shift from spin–orbit coupling, which nothing else has, and a glass's lie in the tails of its bands. Against 10 measured levels of dangling bonds at Si and SiC under SiO₂, HSE06 was 0.58 eV off on average (28% of the gap). That failed our check, as it did no better between like cases than predicting no change. On Si its +1/0 levels were on average 0.31 eV too low (28%), and its 0/−1 levels 0.13 eV too high (12%). On SiC those of a C adatom over a second-layer C, which may not be the measured centre, were 2.01 eV too high (62%). Against 46 measured levels of main-group defects in bulk crystals, placed in the middle of such stacks' channels, HSE06 gave a value for 43, and was 0.13 eV off on average (7% of the gap). That missed our marks, but beat predicting no change between like cases. Against 24 measured levels of transition metals placed likewise, HSE06 was 0.18 eV off on average (13% of the gap). That passed our check. Against 9 measured levels in insulators, which are less surely assigned, HSE06 gave a value for 7, and was 0.54 eV off on average (8% of the insulator's calculated gap), mostly too low. That missed our marks, but beat predicting no change between like cases. Against 36 measured valence offsets at insulators, HSE06 was 0.73 eV off on average (36% of their size), mostly too low. That missed our marks, but beat predicting no change between like cases. HSE06's isotropic hyperfine couplings were a median of 22% from 9 measured ones. That missed our marks, but beat predicting no change between like cases. On Al₂O₃ on In-terminated InP(001): The disorder of so small a cell leaves a built-in field of about 0.5 V/nm in the film, in HSE06, which shifts its levels with depth."], "members": [{"member": "1.9 Å into the InP from interface 2, the lower cation-terminated (001) face of InP under Al₂O₃ (at P14, which was bonded to four In)", "note": "In HSE06's charge +3, +2 and +1 a neighbouring O has moved into the vacant site and left its own, which makes another defect. So a level between such a charge and another joins two different defects. In HSE06 these atoms have left their sites in the clean stack, by up to 4.4 Å: in charge +1 and 0, O128. The energies and levels of such a charge include that rearrangement. In charge +2 the atoms ended in different forms in HSE06 and r²SCAN, so part of their difference is one of structure. In HSE06's charge +3, +2, +1 and 0 the stack has rebonded well beyond the defect, and an atom over 5 Å away has moved by over 1 Å. Its energy and levels include that rearrangement. A cell of twice the area moves HSE06's energy of charge +3 by -0.23 eV and +2 by -0.22 eV, so the values aren't converged to better than that.", "HSE06": 1.55, "HISS": 1.76, "TASK": 1.57, "r²SCAN": 1.28}, {"member": "4.9 Å into the InP from interface 2, the lower cation-terminated (001) face of InP under Al₂O₃ (at P25, which was bonded to four In)", "note": "In HSE06 these two charges are never the lowest together.", "HSE06": 1.14, "HISS": 1.38, "TASK": 0.88, "r²SCAN": 0.81}, {"member": "7.9 Å into the InP from interface 2, the lower cation-terminated (001) face of InP under Al₂O₃ (at P46, which was bonded to four In)", "note": "In HSE06 these two charges are never the lowest together.", "HSE06": 1.14, "HISS": 1.38, "TASK": 0.9, "r²SCAN": 0.82}], "agreement": {"margin": 0.05, "HISS against HSE06": {"on_each_member's_sign": {"agree": 3, "disagree": 0}, "on_each_pair's_order": {"agree": 2, "disagree": 0, "too_close_to_tell": 1}, "mean_difference": 0.23, "mean_absolute_difference_as_percent_of_the_mean_size": 18.0, "mean_absolute_difference_in_changes_between_members_as_percent_of_their_mean_size": 7.3}, "TASK against HSE06": {"on_each_member's_sign": {"agree": 3, "disagree": 0}, "on_each_pair's_order": {"agree": 2, "disagree": 0, "too_close_to_tell": 1}, "mean_difference": -0.16, "mean_absolute_difference_as_percent_of_the_mean_size": 13.6, "mean_absolute_difference_in_changes_between_members_as_percent_of_their_mean_size": 68.3}, "r²SCAN against HSE06": {"on_each_member's_sign": {"agree": 3, "disagree": 0}, "on_each_pair's_order": {"agree": 2, "disagree": 0, "too_close_to_tell": 1}, "mean_difference": -0.307, "mean_absolute_difference_as_percent_of_the_mean_size": 24.0, "mean_absolute_difference_in_changes_between_members_as_percent_of_their_mean_size": 14.6}}}, {"quantity": "the level 0/−1, in eV over the valence edge of InP", "methods_and_checks": ["Plane-wave PAW DFT, with waves that fade out about a cutoff of 510 eV and end at 561, the one k-point (¼, ¼, ¼) and 0.01 eV of Gaussian smearing. The meta-GGA r²SCAN and the screened hybrid HSE06 each relaxed all the atoms, at a fixed lattice. Each cell is a periodic stack of 200 to 350 atoms or so, and a charge's images are corrected for in a model of layered dielectrics. Each charge has the lowest form that a search found near that site with the charge kept at the defect. Where a level lies outside the stack's gap, one of its charges is only metastable, and may lie several eV over a form that gives its carrier to the bands. A layer's band edges are calculated apart, in the same functional on a k-mesh, and lined up by the potential at its inner atoms. They are the bulk material's, and lack a thin layer's confinement, though a monolayer's are those of the lone sheet. A crystal's have r²SCAN's shift from spin–orbit coupling, which nothing else has, and a glass's lie in the tails of its bands. Against 10 measured levels of dangling bonds at Si and SiC under SiO₂, HSE06 was 0.58 eV off on average (28% of the gap). That failed our check, as it did no better between like cases than predicting no change. On Si its +1/0 levels were on average 0.31 eV too low (28%), and its 0/−1 levels 0.13 eV too high (12%). On SiC those of a C adatom over a second-layer C, which may not be the measured centre, were 2.01 eV too high (62%). Against 46 measured levels of main-group defects in bulk crystals, placed in the middle of such stacks' channels, HSE06 gave a value for 43, and was 0.13 eV off on average (7% of the gap). That missed our marks, but beat predicting no change between like cases. Against 24 measured levels of transition metals placed likewise, HSE06 was 0.18 eV off on average (13% of the gap). That passed our check. Against 9 measured levels in insulators, which are less surely assigned, HSE06 gave a value for 7, and was 0.54 eV off on average (8% of the insulator's calculated gap), mostly too low. That missed our marks, but beat predicting no change between like cases. Against 36 measured valence offsets at insulators, HSE06 was 0.73 eV off on average (36% of their size), mostly too low. That missed our marks, but beat predicting no change between like cases. HSE06's isotropic hyperfine couplings were a median of 22% from 9 measured ones. That missed our marks, but beat predicting no change between like cases. On Al₂O₃ on In-terminated InP(001): The disorder of so small a cell leaves a built-in field of about 0.5 V/nm in the film, in HSE06, which shifts its levels with depth."], "members": [{"member": "1.9 Å into the InP from interface 2, the lower cation-terminated (001) face of InP under Al₂O₃ (at P14, which was bonded to four In)", "note": "In HSE06 these two charges are never the lowest together. In HSE06's charge +3, +2 and +1 a neighbouring O has moved into the vacant site and left its own, which makes another defect. So a level between such a charge and another joins two different defects. In HSE06 these atoms have left their sites in the clean stack, by up to 4.4 Å: in charge +1 and 0, O128. The energies and levels of such a charge include that rearrangement. In charge +2 the atoms ended in different forms in HSE06 and r²SCAN, so part of their difference is one of structure. In HSE06's charge +3, +2, +1 and 0 the stack has rebonded well beyond the defect, and an atom over 5 Å away has moved by over 1 Å. Its energy and levels include that rearrangement. A cell of twice the area moves HSE06's energy of charge +3 by -0.23 eV and +2 by -0.22 eV, so the values aren't converged to better than that.", "HSE06": 1.97, "HISS": 2.14, "TASK": 2.13, "r²SCAN": 1.76}, {"member": "4.9 Å into the InP from interface 2, the lower cation-terminated (001) face of InP under Al₂O₃ (at P25, which was bonded to four In)", "note": "In HSE06 these two charges are never the lowest together.", "HSE06": 0.96, "HISS": 1.25, "TASK": 0.63, "r²SCAN": 0.67}, {"member": "7.9 Å into the InP from interface 2, the lower cation-terminated (001) face of InP under Al₂O₃ (at P46, which was bonded to four In)", "note": "In HSE06 these two charges are never the lowest together.", "HSE06": 0.92, "HISS": 1.2, "TASK": 0.64, "r²SCAN": 0.64}], "agreement": {"margin": 0.05, "HISS against HSE06": {"on_each_member's_sign": {"agree": 3, "disagree": 0}, "on_each_pair's_order": {"agree": 2, "disagree": 0, "too_close_to_tell": 1}, "mean_difference": 0.247, "mean_absolute_difference_as_percent_of_the_mean_size": 19.2, "mean_absolute_difference_in_changes_between_members_as_percent_of_their_mean_size": 11.4}, "TASK against HSE06": {"on_each_member's_sign": {"agree": 3, "disagree": 0}, "on_each_pair's_order": {"agree": 2, "disagree": 0, "too_close_to_tell": 1}, "mean_difference": -0.15, "mean_absolute_difference_as_percent_of_the_mean_size": 20.0, "mean_absolute_difference_in_changes_between_members_as_percent_of_their_mean_size": 46.7}, "r²SCAN against HSE06": {"on_each_member's_sign": {"agree": 3, "disagree": 0}, "on_each_pair's_order": {"agree": 2, "disagree": 0, "too_close_to_tell": 1}, "mean_difference": -0.26, "mean_absolute_difference_as_percent_of_the_mean_size": 20.3, "mean_absolute_difference_in_changes_between_members_as_percent_of_their_mean_size": 7.6}}}, {"quantity": "the formation energy of charge +3, in eV, with atoms exchanged with their elements and the Fermi level at the valence edge of InP", "methods_and_checks": ["Plane-wave PAW DFT, with waves that fade out about a cutoff of 510 eV and end at 561, the one k-point (¼, ¼, ¼) and 0.01 eV of Gaussian smearing. The meta-GGA r²SCAN and the screened hybrid HSE06 each relaxed all the atoms, at a fixed lattice. Each cell is a periodic stack of 200 to 350 atoms or so, and a charge's images are corrected for in a model of layered dielectrics. Each charge has the lowest form that a search found near that site with the charge kept at the defect. Where a level lies outside the stack's gap, one of its charges is only metastable, and may lie several eV over a form that gives its carrier to the bands. A layer's band edges are calculated apart, in the same functional on a k-mesh, and lined up by the potential at its inner atoms. They are the bulk material's, and lack a thin layer's confinement, though a monolayer's are those of the lone sheet. A crystal's have r²SCAN's shift from spin–orbit coupling, which nothing else has, and a glass's lie in the tails of its bands. Against 10 measured levels of dangling bonds at Si and SiC under SiO₂, HSE06 was 0.58 eV off on average (28% of the gap). That failed our check, as it did no better between like cases than predicting no change. On Si its +1/0 levels were on average 0.31 eV too low (28%), and its 0/−1 levels 0.13 eV too high (12%). On SiC those of a C adatom over a second-layer C, which may not be the measured centre, were 2.01 eV too high (62%). Against 46 measured levels of main-group defects in bulk crystals, placed in the middle of such stacks' channels, HSE06 gave a value for 43, and was 0.13 eV off on average (7% of the gap). That missed our marks, but beat predicting no change between like cases. Against 24 measured levels of transition metals placed likewise, HSE06 was 0.18 eV off on average (13% of the gap). That passed our check. Against 9 measured levels in insulators, which are less surely assigned, HSE06 gave a value for 7, and was 0.54 eV off on average (8% of the insulator's calculated gap), mostly too low. That missed our marks, but beat predicting no change between like cases. Against 36 measured valence offsets at insulators, HSE06 was 0.73 eV off on average (36% of their size), mostly too low. That missed our marks, but beat predicting no change between like cases. HSE06's isotropic hyperfine couplings were a median of 22% from 9 measured ones. That missed our marks, but beat predicting no change between like cases. On Al₂O₃ on In-terminated InP(001): The disorder of so small a cell leaves a built-in field of about 0.5 V/nm in the film, in HSE06, which shifts its levels with depth."], "members": [{"member": "1.9 Å into the InP from interface 2, the lower cation-terminated (001) face of InP under Al₂O₃ (at P14, which was bonded to four In)", "note": "In HSE06's charge +3, +2 and +1 a neighbouring O has moved into the vacant site and left its own, which makes another defect. So a level between such a charge and another joins two different defects. In HSE06 these atoms have left their sites in the clean stack, by up to 4.4 Å: in charge +1 and 0, O128. The energies and levels of such a charge include that rearrangement. In charge +2 the atoms ended in different forms in HSE06 and r²SCAN, so part of their difference is one of structure. In HSE06's charge +3, +2, +1 and 0 the stack has rebonded well beyond the defect, and an atom over 5 Å away has moved by over 1 Å. Its energy and levels include that rearrangement. A cell of twice the area moves HSE06's energy of charge +3 by -0.23 eV and +2 by -0.22 eV, so the values aren't converged to better than that.", "HSE06": -1.4, "HISS": -1.63, "r²SCAN": -0.59}, {"member": "4.9 Å into the InP from interface 2, the lower cation-terminated (001) face of InP under Al₂O₃ (at P25, which was bonded to four In)", "r²SCAN": 2.05}, {"member": "7.9 Å into the InP from interface 2, the lower cation-terminated (001) face of InP under Al₂O₃ (at P46, which was bonded to four In)", "HSE06": 1.27, "HISS": 1.07, "r²SCAN": 2.09}]}, {"quantity": "the formation energy of charge +2, in eV, with atoms exchanged with their elements and the Fermi level at the valence edge of InP", "methods_and_checks": ["Plane-wave PAW DFT, with waves that fade out about a cutoff of 510 eV and end at 561, the one k-point (¼, ¼, ¼) and 0.01 eV of Gaussian smearing. The meta-GGA r²SCAN and the screened hybrid HSE06 each relaxed all the atoms, at a fixed lattice. Each cell is a periodic stack of 200 to 350 atoms or so, and a charge's images are corrected for in a model of layered dielectrics. Each charge has the lowest form that a search found near that site with the charge kept at the defect. Where a level lies outside the stack's gap, one of its charges is only metastable, and may lie several eV over a form that gives its carrier to the bands. A layer's band edges are calculated apart, in the same functional on a k-mesh, and lined up by the potential at its inner atoms. They are the bulk material's, and lack a thin layer's confinement, though a monolayer's are those of the lone sheet. A crystal's have r²SCAN's shift from spin–orbit coupling, which nothing else has, and a glass's lie in the tails of its bands. Against 10 measured levels of dangling bonds at Si and SiC under SiO₂, HSE06 was 0.58 eV off on average (28% of the gap). That failed our check, as it did no better between like cases than predicting no change. On Si its +1/0 levels were on average 0.31 eV too low (28%), and its 0/−1 levels 0.13 eV too high (12%). On SiC those of a C adatom over a second-layer C, which may not be the measured centre, were 2.01 eV too high (62%). Against 46 measured levels of main-group defects in bulk crystals, placed in the middle of such stacks' channels, HSE06 gave a value for 43, and was 0.13 eV off on average (7% of the gap). That missed our marks, but beat predicting no change between like cases. Against 24 measured levels of transition metals placed likewise, HSE06 was 0.18 eV off on average (13% of the gap). That passed our check. Against 9 measured levels in insulators, which are less surely assigned, HSE06 gave a value for 7, and was 0.54 eV off on average (8% of the insulator's calculated gap), mostly too low. That missed our marks, but beat predicting no change between like cases. Against 36 measured valence offsets at insulators, HSE06 was 0.73 eV off on average (36% of their size), mostly too low. That missed our marks, but beat predicting no change between like cases. HSE06's isotropic hyperfine couplings were a median of 22% from 9 measured ones. That missed our marks, but beat predicting no change between like cases. On Al₂O₃ on In-terminated InP(001): The disorder of so small a cell leaves a built-in field of about 0.5 V/nm in the film, in HSE06, which shifts its levels with depth."], "members": [{"member": "1.9 Å into the InP from interface 2, the lower cation-terminated (001) face of InP under Al₂O₃ (at P14, which was bonded to four In)", "note": "In HSE06's charge +3, +2 and +1 a neighbouring O has moved into the vacant site and left its own, which makes another defect. So a level between such a charge and another joins two different defects. In HSE06 these atoms have left their sites in the clean stack, by up to 4.4 Å: in charge +1 and 0, O128. The energies and levels of such a charge include that rearrangement. In charge +2 the atoms ended in different forms in HSE06 and r²SCAN, so part of their difference is one of structure. In HSE06's charge +3, +2, +1 and 0 the stack has rebonded well beyond the defect, and an atom over 5 Å away has moved by over 1 Å. Its energy and levels include that rearrangement. A cell of twice the area moves HSE06's energy of charge +3 by -0.23 eV and +2 by -0.22 eV, so the values aren't converged to better than that.", "HSE06": -0.37, "HISS": -0.42, "r²SCAN": 0.09}, {"member": "4.9 Å into the InP from interface 2, the lower cation-terminated (001) face of InP under Al₂O₃ (at P25, which was bonded to four In)", "HSE06": 1.72, "HISS": 1.68, "r²SCAN": 2.38}, {"member": "7.9 Å into the InP from interface 2, the lower cation-terminated (001) face of InP under Al₂O₃ (at P46, which was bonded to four In)", "HSE06": 1.76, "HISS": 1.72, "r²SCAN": 2.26}], "agreement": {"margin": 0.05, "all methods": {"on_each_member's_sign": {"agree": 2, "disagree": 1}, "on_each_pair's_order": {"agree": 2, "disagree": 0, "too_close_to_tell": 1}}, "HISS against HSE06": {"on_each_member's_sign": {"agree": 3, "disagree": 0}, "on_each_pair's_order": {"agree": 2, "disagree": 0, "too_close_to_tell": 1}, "mean_difference": -0.0433, "mean_absolute_difference_as_percent_of_the_mean_size": 3.4, "mean_absolute_difference_in_changes_between_members_as_percent_of_their_mean_size": 0.5}, "r²SCAN against HSE06": {"on_each_member's_sign": {"agree": 2, "disagree": 1}, "on_each_pair's_order": {"agree": 2, "disagree": 0, "too_close_to_tell": 1}, "mean_difference": 0.54, "mean_absolute_difference_as_percent_of_the_mean_size": 42.1, "mean_absolute_difference_in_changes_between_members_as_percent_of_their_mean_size": 9.4}}}, {"quantity": "the formation energy of charge +1, in eV, with atoms exchanged with their elements and the Fermi level at the valence edge of InP", "methods_and_checks": ["Plane-wave PAW DFT, with waves that fade out about a cutoff of 510 eV and end at 561, the one k-point (¼, ¼, ¼) and 0.01 eV of Gaussian smearing. The meta-GGA r²SCAN and the screened hybrid HSE06 each relaxed all the atoms, at a fixed lattice. Each cell is a periodic stack of 200 to 350 atoms or so, and a charge's images are corrected for in a model of layered dielectrics. Each charge has the lowest form that a search found near that site with the charge kept at the defect. Where a level lies outside the stack's gap, one of its charges is only metastable, and may lie several eV over a form that gives its carrier to the bands. A layer's band edges are calculated apart, in the same functional on a k-mesh, and lined up by the potential at its inner atoms. They are the bulk material's, and lack a thin layer's confinement, though a monolayer's are those of the lone sheet. A crystal's have r²SCAN's shift from spin–orbit coupling, which nothing else has, and a glass's lie in the tails of its bands. Against 10 measured levels of dangling bonds at Si and SiC under SiO₂, HSE06 was 0.58 eV off on average (28% of the gap). That failed our check, as it did no better between like cases than predicting no change. On Si its +1/0 levels were on average 0.31 eV too low (28%), and its 0/−1 levels 0.13 eV too high (12%). On SiC those of a C adatom over a second-layer C, which may not be the measured centre, were 2.01 eV too high (62%). Against 46 measured levels of main-group defects in bulk crystals, placed in the middle of such stacks' channels, HSE06 gave a value for 43, and was 0.13 eV off on average (7% of the gap). That missed our marks, but beat predicting no change between like cases. Against 24 measured levels of transition metals placed likewise, HSE06 was 0.18 eV off on average (13% of the gap). That passed our check. Against 9 measured levels in insulators, which are less surely assigned, HSE06 gave a value for 7, and was 0.54 eV off on average (8% of the insulator's calculated gap), mostly too low. That missed our marks, but beat predicting no change between like cases. Against 36 measured valence offsets at insulators, HSE06 was 0.73 eV off on average (36% of their size), mostly too low. That missed our marks, but beat predicting no change between like cases. HSE06's isotropic hyperfine couplings were a median of 22% from 9 measured ones. That missed our marks, but beat predicting no change between like cases. On Al₂O₃ on In-terminated InP(001): The disorder of so small a cell leaves a built-in field of about 0.5 V/nm in the film, in HSE06, which shifts its levels with depth."], "members": [{"member": "1.9 Å into the InP from interface 2, the lower cation-terminated (001) face of InP under Al₂O₃ (at P14, which was bonded to four In)", "note": "In HSE06's charge +3, +2 and +1 a neighbouring O has moved into the vacant site and left its own, which makes another defect. So a level between such a charge and another joins two different defects. In HSE06 these atoms have left their sites in the clean stack, by up to 4.4 Å: in charge +1 and 0, O128. The energies and levels of such a charge include that rearrangement. In charge +2 the atoms ended in different forms in HSE06 and r²SCAN, so part of their difference is one of structure. In HSE06's charge +3, +2, +1 and 0 the stack has rebonded well beyond the defect, and an atom over 5 Å away has moved by over 1 Å. Its energy and levels include that rearrangement. A cell of twice the area moves HSE06's energy of charge +3 by -0.23 eV and +2 by -0.22 eV, so the values aren't converged to better than that.", "HSE06": 0.31, "HISS": 0.56, "r²SCAN": 0.49}, {"member": "4.9 Å into the InP from interface 2, the lower cation-terminated (001) face of InP under Al₂O₃ (at P25, which was bonded to four In)", "HSE06": 1.84, "HISS": 2.04, "r²SCAN": 2.06}, {"member": "7.9 Å into the InP from interface 2, the lower cation-terminated (001) face of InP under Al₂O₃ (at P46, which was bonded to four In)", "HSE06": 1.92, "HISS": 2.11, "r²SCAN": 2.16}], "agreement": {"margin": 0.05, "all methods": {"on_each_member's_sign": {"agree": 3, "disagree": 0}, "on_each_pair's_order": {"agree": 3, "disagree": 0}}, "HISS against HSE06": {"on_each_member's_sign": {"agree": 3, "disagree": 0}, "on_each_pair's_order": {"agree": 3, "disagree": 0}, "mean_difference": 0.213, "mean_absolute_difference_as_percent_of_the_mean_size": 15.7, "mean_absolute_difference_in_changes_between_members_as_percent_of_their_mean_size": 3.7}, "r²SCAN against HSE06": {"on_each_member's_sign": {"agree": 3, "disagree": 0}, "on_each_pair's_order": {"agree": 3, "disagree": 0}, "mean_difference": 0.213, "mean_absolute_difference_as_percent_of_the_mean_size": 15.7, "mean_absolute_difference_in_changes_between_members_as_percent_of_their_mean_size": 3.7}}}, {"quantity": "the formation energy of charge 0, in eV, with atoms exchanged with their elements", "methods_and_checks": ["Plane-wave PAW DFT, with waves that fade out about a cutoff of 510 eV and end at 561, the one k-point (¼, ¼, ¼) and 0.01 eV of Gaussian smearing. The meta-GGA r²SCAN and the screened hybrid HSE06 each relaxed all the atoms, at a fixed lattice. Each cell is a periodic stack of 200 to 350 atoms or so, and a charge's images are corrected for in a model of layered dielectrics. Each charge has the lowest form that a search found near that site with the charge kept at the defect. Where a level lies outside the stack's gap, one of its charges is only metastable, and may lie several eV over a form that gives its carrier to the bands. A layer's band edges are calculated apart, in the same functional on a k-mesh, and lined up by the potential at its inner atoms. They are the bulk material's, and lack a thin layer's confinement, though a monolayer's are those of the lone sheet. A crystal's have r²SCAN's shift from spin–orbit coupling, which nothing else has, and a glass's lie in the tails of its bands. Against 10 measured levels of dangling bonds at Si and SiC under SiO₂, HSE06 was 0.58 eV off on average (28% of the gap). That failed our check, as it did no better between like cases than predicting no change. On Si its +1/0 levels were on average 0.31 eV too low (28%), and its 0/−1 levels 0.13 eV too high (12%). On SiC those of a C adatom over a second-layer C, which may not be the measured centre, were 2.01 eV too high (62%). Against 46 measured levels of main-group defects in bulk crystals, placed in the middle of such stacks' channels, HSE06 gave a value for 43, and was 0.13 eV off on average (7% of the gap). That missed our marks, but beat predicting no change between like cases. Against 24 measured levels of transition metals placed likewise, HSE06 was 0.18 eV off on average (13% of the gap). That passed our check. Against 9 measured levels in insulators, which are less surely assigned, HSE06 gave a value for 7, and was 0.54 eV off on average (8% of the insulator's calculated gap), mostly too low. That missed our marks, but beat predicting no change between like cases. Against 36 measured valence offsets at insulators, HSE06 was 0.73 eV off on average (36% of their size), mostly too low. That missed our marks, but beat predicting no change between like cases. HSE06's isotropic hyperfine couplings were a median of 22% from 9 measured ones. That missed our marks, but beat predicting no change between like cases. On Al₂O₃ on In-terminated InP(001): The disorder of so small a cell leaves a built-in field of about 0.5 V/nm in the film, in HSE06, which shifts its levels with depth."], "members": [{"member": "1.9 Å into the InP from interface 2, the lower cation-terminated (001) face of InP under Al₂O₃ (at P14, which was bonded to four In)", "note": "In HSE06's charge +3, +2 and +1 a neighbouring O has moved into the vacant site and left its own, which makes another defect. So a level between such a charge and another joins two different defects. In HSE06 these atoms have left their sites in the clean stack, by up to 4.4 Å: in charge +1 and 0, O128. The energies and levels of such a charge include that rearrangement. In charge +2 the atoms ended in different forms in HSE06 and r²SCAN, so part of their difference is one of structure. In HSE06's charge +3, +2, +1 and 0 the stack has rebonded well beyond the defect, and an atom over 5 Å away has moved by over 1 Å. Its energy and levels include that rearrangement. A cell of twice the area moves HSE06's energy of charge +3 by -0.23 eV and +2 by -0.22 eV, so the values aren't converged to better than that.", "HSE06": 1.86, "HISS": 2.31, "r²SCAN": 1.77}, {"member": "4.9 Å into the InP from interface 2, the lower cation-terminated (001) face of InP under Al₂O₃ (at P25, which was bonded to four In)", "HSE06": 2.98, "HISS": 3.41, "r²SCAN": 2.87}, {"member": "7.9 Å into the InP from interface 2, the lower cation-terminated (001) face of InP under Al₂O₃ (at P46, which was bonded to four In)", "HSE06": 3.06, "HISS": 3.49, "r²SCAN": 2.98}], "agreement": {"margin": 0.05, "all methods": {"on_each_member's_sign": {"agree": 3, "disagree": 0}, "on_each_pair's_order": {"agree": 3, "disagree": 0}}, "HISS against HSE06": {"on_each_member's_sign": {"agree": 3, "disagree": 0}, "on_each_pair's_order": {"agree": 3, "disagree": 0}, "mean_difference": 0.437, "mean_absolute_difference_as_percent_of_the_mean_size": 16.6, "mean_absolute_difference_in_changes_between_members_as_percent_of_their_mean_size": 1.7}, "r²SCAN against HSE06": {"on_each_member's_sign": {"agree": 3, "disagree": 0}, "on_each_pair's_order": {"agree": 3, "disagree": 0}, "mean_difference": -0.0933, "mean_absolute_difference_as_percent_of_the_mean_size": 3.5, "mean_absolute_difference_in_changes_between_members_as_percent_of_their_mean_size": 2.5}}}, {"quantity": "the formation energy of charge −1, in eV, with atoms exchanged with their elements and the Fermi level at the valence edge of InP", "methods_and_checks": ["Plane-wave PAW DFT, with waves that fade out about a cutoff of 510 eV and end at 561, the one k-point (¼, ¼, ¼) and 0.01 eV of Gaussian smearing. The meta-GGA r²SCAN and the screened hybrid HSE06 each relaxed all the atoms, at a fixed lattice. Each cell is a periodic stack of 200 to 350 atoms or so, and a charge's images are corrected for in a model of layered dielectrics. Each charge has the lowest form that a search found near that site with the charge kept at the defect. Where a level lies outside the stack's gap, one of its charges is only metastable, and may lie several eV over a form that gives its carrier to the bands. A layer's band edges are calculated apart, in the same functional on a k-mesh, and lined up by the potential at its inner atoms. They are the bulk material's, and lack a thin layer's confinement, though a monolayer's are those of the lone sheet. A crystal's have r²SCAN's shift from spin–orbit coupling, which nothing else has, and a glass's lie in the tails of its bands. Against 10 measured levels of dangling bonds at Si and SiC under SiO₂, HSE06 was 0.58 eV off on average (28% of the gap). That failed our check, as it did no better between like cases than predicting no change. On Si its +1/0 levels were on average 0.31 eV too low (28%), and its 0/−1 levels 0.13 eV too high (12%). On SiC those of a C adatom over a second-layer C, which may not be the measured centre, were 2.01 eV too high (62%). Against 46 measured levels of main-group defects in bulk crystals, placed in the middle of such stacks' channels, HSE06 gave a value for 43, and was 0.13 eV off on average (7% of the gap). That missed our marks, but beat predicting no change between like cases. Against 24 measured levels of transition metals placed likewise, HSE06 was 0.18 eV off on average (13% of the gap). That passed our check. Against 9 measured levels in insulators, which are less surely assigned, HSE06 gave a value for 7, and was 0.54 eV off on average (8% of the insulator's calculated gap), mostly too low. That missed our marks, but beat predicting no change between like cases. Against 36 measured valence offsets at insulators, HSE06 was 0.73 eV off on average (36% of their size), mostly too low. That missed our marks, but beat predicting no change between like cases. HSE06's isotropic hyperfine couplings were a median of 22% from 9 measured ones. That missed our marks, but beat predicting no change between like cases. On Al₂O₃ on In-terminated InP(001): The disorder of so small a cell leaves a built-in field of about 0.5 V/nm in the film, in HSE06, which shifts its levels with depth."], "members": [{"member": "1.9 Å into the InP from interface 2, the lower cation-terminated (001) face of InP under Al₂O₃ (at P14, which was bonded to four In)", "note": "In HSE06's charge +3, +2 and +1 a neighbouring O has moved into the vacant site and left its own, which makes another defect. So a level between such a charge and another joins two different defects. In HSE06 these atoms have left their sites in the clean stack, by up to 4.4 Å: in charge +1 and 0, O128. The energies and levels of such a charge include that rearrangement. In charge +2 the atoms ended in different forms in HSE06 and r²SCAN, so part of their difference is one of structure. In HSE06's charge +3, +2, +1 and 0 the stack has rebonded well beyond the defect, and an atom over 5 Å away has moved by over 1 Å. Its energy and levels include that rearrangement. A cell of twice the area moves HSE06's energy of charge +3 by -0.23 eV and +2 by -0.22 eV, so the values aren't converged to better than that.", "HSE06": 3.83, "HISS": 4.45, "r²SCAN": 3.53}, {"member": "4.9 Å into the InP from interface 2, the lower cation-terminated (001) face of InP under Al₂O₃ (at P25, which was bonded to four In)", "HSE06": 3.93, "HISS": 4.66, "r²SCAN": 3.54}, {"member": "7.9 Å into the InP from interface 2, the lower cation-terminated (001) face of InP under Al₂O₃ (at P46, which was bonded to four In)", "HSE06": 3.98, "HISS": 4.69, "r²SCAN": 3.62}], "agreement": {"margin": 0.05, "all methods": {"on_each_member's_sign": {"agree": 3, "disagree": 0}, "on_each_pair's_order": {"agree": 1, "disagree": 0, "too_close_to_tell": 2}}, "HISS against HSE06": {"on_each_member's_sign": {"agree": 3, "disagree": 0}, "on_each_pair's_order": {"agree": 2, "disagree": 0, "too_close_to_tell": 1}, "mean_difference": 0.687, "mean_absolute_difference_as_percent_of_the_mean_size": 17.5, "mean_absolute_difference_in_changes_between_members_as_percent_of_their_mean_size": 73.3}, "r²SCAN against HSE06": {"on_each_member's_sign": {"agree": 3, "disagree": 0}, "on_each_pair's_order": {"agree": 1, "disagree": 0, "too_close_to_tell": 2}, "mean_difference": -0.35, "mean_absolute_difference_as_percent_of_the_mean_size": 8.9, "mean_absolute_difference_in_changes_between_members_as_percent_of_their_mean_size": 60.0}}}, {"quantity": "the level +1/−1, in eV over the valence edge of InP", "methods_and_checks": ["Plane-wave PAW DFT, with waves that fade out about a cutoff of 510 eV and end at 561, the one k-point (¼, ¼, ¼) and 0.01 eV of Gaussian smearing. The meta-GGA r²SCAN and the screened hybrid HSE06 each relaxed all the atoms, at a fixed lattice. Each cell is a periodic stack of 200 to 350 atoms or so, and a charge's images are corrected for in a model of layered dielectrics. Each charge has the lowest form that a search found near that site with the charge kept at the defect. Where a level lies outside the stack's gap, one of its charges is only metastable, and may lie several eV over a form that gives its carrier to the bands. A layer's band edges are calculated apart, in the same functional on a k-mesh, and lined up by the potential at its inner atoms. They are the bulk material's, and lack a thin layer's confinement, though a monolayer's are those of the lone sheet. A crystal's have r²SCAN's shift from spin–orbit coupling, which nothing else has, and a glass's lie in the tails of its bands. Against 10 measured levels of dangling bonds at Si and SiC under SiO₂, HSE06 was 0.58 eV off on average (28% of the gap). That failed our check, as it did no better between like cases than predicting no change. On Si its +1/0 levels were on average 0.31 eV too low (28%), and its 0/−1 levels 0.13 eV too high (12%). On SiC those of a C adatom over a second-layer C, which may not be the measured centre, were 2.01 eV too high (62%). Against 46 measured levels of main-group defects in bulk crystals, placed in the middle of such stacks' channels, HSE06 gave a value for 43, and was 0.13 eV off on average (7% of the gap). That missed our marks, but beat predicting no change between like cases. Against 24 measured levels of transition metals placed likewise, HSE06 was 0.18 eV off on average (13% of the gap). That passed our check. Against 9 measured levels in insulators, which are less surely assigned, HSE06 gave a value for 7, and was 0.54 eV off on average (8% of the insulator's calculated gap), mostly too low. That missed our marks, but beat predicting no change between like cases. Against 36 measured valence offsets at insulators, HSE06 was 0.73 eV off on average (36% of their size), mostly too low. That missed our marks, but beat predicting no change between like cases. HSE06's isotropic hyperfine couplings were a median of 22% from 9 measured ones. That missed our marks, but beat predicting no change between like cases. On Al₂O₃ on In-terminated InP(001): The disorder of so small a cell leaves a built-in field of about 0.5 V/nm in the film, in HSE06, which shifts its levels with depth."], "members": [{"member": "4.9 Å into the InP from interface 2, the lower cation-terminated (001) face of InP under Al₂O₃ (at P25, which was bonded to four In)", "HSE06": 1.05, "HISS": 1.31, "TASK": 0.76, "r²SCAN": 0.74}, {"member": "7.9 Å into the InP from interface 2, the lower cation-terminated (001) face of InP under Al₂O₃ (at P46, which was bonded to four In)", "HISS": 1.29, "TASK": 0.77, "r²SCAN": 0.73}]}]}